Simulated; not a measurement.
{"formula": "LiMgPO4", "space_group": "Pnma", "property": "effective masses", "method": {"name": "r²SCAN without spin–orbit coupling or phonons, as the bare bands' conductivity masses, averaged over each edge's carriers at 300 K", "program": "The DFT code and BoltzTraP2 26.3.1", "known_error": "We have no test on bands as narrow as its holes', whose masses depend strongly on the functional, and whose real carriers often hop as small polarons, while in our tests the electrons' masses of 12 semiconductors were 8% off HSE06's."}, "notes": ["A carrier's mass is the harmonic mean over directions.", "The distance to the next band is the least at one k-point, among the states within 0.1 eV of the edge.", "The remaining notes are on the crystal's structure and ground state.", "The gap in r²SCAN is typically 20 to 30% too narrow, by our tests."], "values": {"electron_mass_mₑ": 0.52, "electron_masses_by_direction_mₑ": {"along b": 0.51, "along a": 0.51, "along c": 0.55}, "electron_density_of_states_mass_mₑ": 0.52, "effective_density_of_conduction_states_at_300_K_per_cm3": 9.3e+18, "conduction_bottom_at": "Γ", "distance_to_the_next_conduction_band_eV": 1.34, "hole_mass_mₑ": 3.3, "hole_masses_by_direction_mₑ": {"along b": 1.9, "along a": 4.0, "along c": 7.2}, "hole_density_of_states_mass_mₑ": 3.4, "effective_density_of_valence_states_at_300_K_per_cm3": 1.5e+20, "valence_top_at": "Γ", "distance_to_the_next_valence_band_eV": 0.0}, "structure": {"cell": {"a": 10.118, "b": 5.891, "c": 4.679}, "sites": [["Li", "4a", 0, 0, 0], ["Mg", "4c", 0.2226, 0.25, 0.4821], ["P", "4c", 0.4057, 0.25, 0.9165], ["O", "4c", 0.0478, 0.25, 0.7012], ["O", "4c", 0.3996, 0.25, 0.242], ["O", "8d", 0.1658, 0.5432, 0.2791]], "relaxed_in": "r²SCAN", "starting_structure": "a measured one from the Crystallography Open Database"}, "ground_state": {"method": "r²SCAN", "program": "dft", "energy_above_hull_meV_per_atom": 0, "magnetic_order": "none"}, "run_times": {"this_property": ["r²SCAN single point with band energies, 5 runs (28 atoms, 36 k-points): from 8 s (bands at 42 k-points) to 24 s (bands at 197 k-points) on 16 vCPUs (AMD EPYC), summing to 80 s.", "BoltzTraP2, band interpolation and Boltzmann transport (28 atoms, 9 bands, 340 irreducible k-points): 7 s on 4 vCPUs (AMD EPYC).", "Together these used 22 vCPU-minutes."]}}